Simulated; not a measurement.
{"property": "hyperfine couplings of a paramagnetic defect, as ESR and ENDOR would see them", "host": "3C-SiC", "formula": "SiC", "defect": "vanadium (V, which isn't a vacancy) on a site of Si", "symbol": "V_Si", "charge": 0, "spin_S": "1/2", "method": "Every coupling is calculated by DFT, and not measured, in the plane-wave PAW program VASP 6.6.1 (a patched build), with the tensors as in Szász, Hornos, Marsman and Gali (Phys. Rev. B 88, 075202). Each is under its method's name: the screened hybrid HSE06; DD-PBE0, an unscreened hybrid with a share of 1/ε∞ = 0.153 of exact exchange (with ε∞ from r²SCAN in our DFT code); the meta-GGA r²SCAN; or the GGA PBEsol. With less exact exchange a trapped carrier tends to spread further. The cell has 216 sites, on r²SCAN's lattice from our DFT code, with the Γ point alone, a cutoff of 400 eV and the PAW files C, Si_GW and V_pv. The starting structure and the spin came from an earlier search over sites, shapes and spins, in r²SCAN and HSE06 in our DFT code. HSE06 relaxed it at that spin, aiming at forces under 0.05 eV/Å. Each method was then made self-consistent at that one structure and spin, from HSE06's orbitals. The contact term includes VASP's perturbative term for the core's polarisation at C and V, which VASP finds with a GGA's potential in every method. It leaves out the frozen core's polarisation at Si. The calculation is scalar-relativistic, with no spin–orbit coupling, and so has no g shift and no orbital term. It has no vibrations either. Nuclear spins, moments and abundances are from EasySpin's table, after Stone (IAEA INDC(NDS)-0658 and 0650). For V the quadrupole moment is from Stone's later table (INDC(NDS)-0833).", "lab_check": "For transition-metal guests' own nuclei, the method missed its check against 28 measured couplings: HSE06's median error in a coupling's size was 39%, with 8 within 30%. DD-PBE0's was 39%, r²SCAN's 51% and PBEsol's 48%. Even the 16 d³ and d⁵ ions of V to Fe, which have little orbital moment, were all too small in size in HSE06, by 30 to 57%. The 5 d⁷ and d⁸ ions of Co, Ni and Cu, whose orbital term is left out, were all too large, by 15 to 216%. For nuclei other than transition-metal guests' own, the method passed its check against 73 measured couplings of 45 centres: HSE06's median error in a coupling's size was 7%, with 65 within 30%. DD-PBE0's was 7%, r²SCAN's 10% and PBEsol's 19%. HSE06's median error in 16 measured quadrupole couplings' sizes was 8%, and 58 of 71 centres had the point group of their source's model. Signs weren't checked, and many of the measured values were read from abstracts or from others' tables. Another 8 measured centres have no finished calculation.", "known_error": "In tests in HSE06 on a few centres, the largest coupling of the atom with the most spin changed by up to 7% in a cell twice as large (5 centres, in SiC, AlN, Si₃N₄ and HfO₂), by up to 3% with a higher cutoff and finer grids (9 centres), and by under 1% when relaxed further (10). In the first two of those tests, weaker couplings changed by up to 11% and 6%. All of those were at the Γ point. For five more centres in smaller cells of InGaZnO₄, In₂O₃ and ZnO, three of them at a mean-value point, the higher cutoff and finer grids changed none by over 4%. In narrower gaps the spin reaches further, and the errors are larger: for Se⁺ in Si, in PBEsol, 512 sites on a mesh changed the nearest Si's coupling by about 20%, and a weaker one by over a factor of two. Each PAW file was tested on a few small radicals or free ions, against all-electron X2C in PySCF in the same functional, with the coupling's operator by our own code. Each isotope below has VASP's error in a for the worst test with s-like spin, and for the worst with pure p or d spin, whose a comes from polarisation alone, where there was such a test. Those errors are percentages of the all-electron HSE06 value, and a positive one lies on the side away from zero. With p or d spin, much of r²SCAN's and PBEsol's difference from HSE06 in a is this error in the core's treatment, so b and the atoms' spins compare the functionals more fairly. The field gradients weren't tested in that way. Quadrupole couplings of B, Zn, Ga, Ge and In may be somewhat off. Searching 61 defects again, with three times the random moves, found a lower state at 7 of their 183 stable charges (4%).", "definitions": "Couplings are for H = S·A·I, with the state's whole spin S, and include the sign of the isotope's magnetic moment. The isotropic part a is the contact term. The axial part b is half of the dipolar principal value of largest size, so an axial tensor has a + 2b along its axis and a − b across it. At g = 2, 28.0 MHz splits a line by 1 mT. Vzz is the electric field gradient's principal value of largest size, and η is |Vxx − Vyy|/|Vzz|. In the methods other than HSE06, b and Vzz are from the principal values whose axes lie nearest to HSE06's. An atom's spin is the net spin, in electrons, of all the space that is nearer to it than to any other atom, so a vacancy's is shared among its neighbours. The parts by angular momentum are those within its PAW sphere, which misses much of a diffuse orbital and can take in some of a neighbour's. Places are in Å from the defect's middle. They and the axes are in the Cartesian frame of the primitive cell below. A small v is a vacancy.", "notes": ["In PBEsol a level is partly filled, or a filled one lies above an empty one, so there the state isn't a gapped ground state at this spin.", "Spin lies in the d shell of V. Except in high-spin d⁵ and octahedral d³, the missing orbital term can change its couplings by up to a factor of three, or even their sign.", "No mesh was run in this host to show the one k-point's error. In most centres in 4H-SiC a mesh moves some shell's coupling by over a tenth in PBEsol, so some here are probably as rough."], "structure_in_HSE06": {"in_words": "One V lies on a 4-fold site of Si, with 4 C at 1.96 Å.", "atoms_as_element_x_y_z_spin": ["V 0.00 0.00 0.00 1.01", "C -1.15 1.13 -1.13 -0.02", "C 1.15 1.13 1.13 -0.02", "C 1.15 -1.13 -1.13 -0.02", "C -1.15 -1.13 1.13 -0.02"]}, "spin_on_all_atoms_by_element": {"HSE06": {"C": -0.07, "Si": 0.06, "V": 1.01}, "DD-PBE0": {"C": -0.05, "Si": 0.07, "V": 0.98}, "r²SCAN": {"C": -0.05, "Si": 0.08, "V": 0.97}, "PBEsol": {"C": 0.05, "Si": 0.28, "V": 0.67}}, "isotopes": {"⁵¹V": {"I": "7/2", "γ/2π_MHz/T": 11.213, "Q_barn": -0.052, "natural_abundance_percent": 99.75, "tests_on_radicals": {"with pure d spin": {"all_electron_a_in_HSE06_MHz": -278, "VASP's_error_percent": {"HSE06": 1, "PBEsol": 5}}}}, "²⁹Si": {"I": "1/2", "γ/2π_MHz/T": -8.465, "natural_abundance_percent": 4.6832, "tests_on_radicals": {"with s-like spin": {"all_electron_a_in_HSE06_MHz": -416, "VASP's_error_percent": {"HSE06": 1, "r²SCAN": -5, "PBEsol": 2}}, "with pure p spin": {"all_electron_a_in_HSE06_MHz": -145, "VASP's_error_percent": {"HSE06": 3, "r²SCAN": -15, "PBEsol": 8}}, "VASP's_error_in_b_in_HSE06_percent": -1}}, "¹³C": {"I": "1/2", "γ/2π_MHz/T": 10.708, "natural_abundance_percent": 1.07, "tests_on_radicals": {"with s-like spin": {"all_electron_a_in_HSE06_MHz": 288, "VASP's_error_percent": {"HSE06": 1, "r²SCAN": 9, "PBEsol": 5}}, "with pure p spin": {"all_electron_a_in_HSE06_MHz": 83.2, "VASP's_error_percent": {"HSE06": 5, "r²SCAN": 40, "PBEsol": 19}}, "VASP's_error_in_b_in_HSE06_percent": 3}}}, "about_the_shells": "No symmetry was imposed on the runs. The approximate point group has those of the crystal's operations that keep the nearby atoms within 0.07 Å (0.2 Å in a flexible network, if its bonds match), and the main spins and their couplings within 15%, in HSE06 or on a mesh if one was run. Spins and tensors are averaged over it, since the supercell and its k-point often have less symmetry than the defect. Where they split like nuclei by more than that, the group found is too low. A shell is the nuclei of one element that lie about as far from the defect's middle and whose principal values match within about 5% of the largest, by symmetry or by chance. Its values are their mean, and its place, neighbours and axis are those of one of them. Only the defect's own atoms, those with the most spin and the most strongly coupled are given, and none that lies nearly as close to the defect's image in the next cell. The values are for one frozen structure, whose spin can be gathered on fewer atoms than ESR finds. A real centre that hops or tunnels between like distortions shows their average, and one on another of the host's sites may differ.", "approximate_point_group": "D2d", "shells": [{"nucleus": "⁵¹V", "count": 1, "role": "the defect's own and the one with the most spin in HSE06", "place_Å": "0.00 0.00 0.00", "neighbours": "4 C at 1.96 Å", "spin_on_each_atom": {"HSE06": 1.014, "DD-PBE0": 0.978, "r²SCAN": 0.969, "PBEsol": 0.674}, "spin_in_its_sphere_in_HSE06": {"s": 0.009, "d": 0.99}, "isotropic_a_MHz": {"DD-PBE0": -60.0}, "core's_part_of_a_in_HSE06_MHz": -250, "axial_b_MHz": {"HSE06": -94.2, "DD-PBE0": -91.4, "r²SCAN": -81.8, "PBEsol": -59.0}, "principal_values_in_HSE06_MHz": [-250, 33.0, 33.0], "axis_of_b_in_HSE06": "1.00 0.00 0.00", "quadrupole_coupling_eQVzz/h_MHz": {"HSE06": -8.99, "DD-PBE0": -8.62, "r²SCAN": -7.86, "PBEsol": -4.89}, "η_in_HSE06": 0.0}, {"nucleus": "²⁹Si", "count": 8, "place_Å": "2.19 0.00 -2.19", "from_the_nearest_atom_with_the_most_spin_Å": 3.1, "neighbours": "4 C at 1.87 to 1.89 Å", "spin_on_each_atom": {"HSE06": 0.007, "DD-PBE0": 0.008, "r²SCAN": 0.009, "PBEsol": 0.009}, "spin_in_its_sphere_in_HSE06": {"s": 0.003, "p": 0.004}, "isotropic_a_MHz": {"DD-PBE0": -26.2, "r²SCAN": -29.5}, "axial_b_MHz": {"HSE06": -1.54, "DD-PBE0": -1.56, "r²SCAN": -1.59, "PBEsol": -1.05}, "principal_values_in_HSE06_MHz": [-27.3, -22.9, -22.5], "axis_of_b_in_HSE06": "0.69 0.50 -0.52"}, {"nucleus": "¹³C", "count": 4, "place_Å": "1.15 1.13 1.13", "from_the_nearest_atom_with_the_most_spin_Å": 1.96, "neighbours": "3 Si at 1.87 to 1.88 Å and 1 V at 1.96 Å", "spin_on_each_atom": {"HSE06": -0.017, "DD-PBE0": -0.011, "r²SCAN": -0.011, "PBEsol": -0.003}, "spin_in_its_sphere_in_HSE06": {"s": -0.003, "p": -0.02}, "isotropic_a_MHz": {"DD-PBE0": -17.1, "r²SCAN": -16.4}, "core's_part_of_a_in_HSE06_MHz": 3.75, "axial_b_MHz": {"HSE06": 0.86, "DD-PBE0": 0.72, "r²SCAN": 0.69, "PBEsol": 0.41}, "principal_values_in_HSE06_MHz": [-17.5]}, {"nucleus": "²⁹Si", "count": 4, "place_Å": "0.00 -2.18 -2.18", "from_the_nearest_atom_with_the_most_spin_Å": 3.09, "neighbours": "4 C at 1.88 to 1.89 Å", "spin_on_each_atom": {"HSE06": 0.0, "DD-PBE0": 0.0, "r²SCAN": 0.0, "PBEsol": 0.002}, "spin_in_its_sphere_in_HSE06": {"p": -0.001, "d": -0.001}, "isotropic_a_MHz": {"DD-PBE0": -0.32, "r²SCAN": -0.45}, "axial_b_MHz": {"HSE06": -0.41, "DD-PBE0": -0.38, "r²SCAN": -0.39, "PBEsol": -0.22}, "principal_values_in_HSE06_MHz": [-1.35, -0.47, 0.25]}, {"nucleus": "¹³C", "count": 8, "place_Å": "3.28 -1.09 -3.28", "from_the_nearest_atom_with_the_most_spin_Å": 4.76, "neighbours": "4 Si at 1.88 to 1.89 Å", "spin_on_each_atom": {"HSE06": 0.0, "DD-PBE0": 0.0, "r²SCAN": 0.001, "PBEsol": 0.001}, "isotropic_a_MHz": {"DD-PBE0": 1.45, "r²SCAN": 1.96}, "core's_part_of_a_in_HSE06_MHz": 0.07, "axial_b_MHz": {"HSE06": 0.15, "r²SCAN": 0.19, "PBEsol": 0.12}, "principal_values_in_HSE06_MHz": [1.31, 0.9, 0.84], "axis_of_b_in_HSE06": "0.79 -0.08 -0.61"}, {"nucleus": "²⁹Si", "count": 4, "place_Å": "0.00 0.00 -4.36", "from_the_nearest_atom_with_the_most_spin_Å": 4.36, "neighbours": "4 C at 1.89 Å", "spin_on_each_atom": {"HSE06": 0.0, "DD-PBE0": 0.0, "r²SCAN": 0.0, "PBEsol": 0.002}, "isotropic_a_MHz": {"r²SCAN": -1.16}, "axial_b_MHz": {"HSE06": -0.21, "DD-PBE0": -0.21, "r²SCAN": -0.2, "PBEsol": -0.12}, "principal_values_in_HSE06_MHz": [-1.19, -0.57, -0.55], "axis_of_b_in_HSE06": "0.00 0.00 1.00"}, {"nucleus": "¹³C", "count": 8, "place_Å": "-1.09 -3.27 -1.09", "from_the_nearest_atom_with_the_most_spin_Å": 3.61, "neighbours": "4 Si at 1.89 Å", "spin_on_each_atom": {"HSE06": 0.0, "DD-PBE0": 0.0, "r²SCAN": 0.0, "PBEsol": 0.001}, "isotropic_a_MHz": {"DD-PBE0": 0.18, "r²SCAN": 0.11}, "core's_part_of_a_in_HSE06_MHz": 0.02, "axial_b_MHz": {"HSE06": 0.47, "DD-PBE0": 0.47, "r²SCAN": 0.45}, "principal_values_in_HSE06_MHz": [1.11, -0.36, -0.25], "axis_of_b_in_HSE06": "0.31 0.89 0.33"}, {"nucleus": "¹³C", "count": 4, "place_Å": "1.09 3.27 3.27", "from_the_nearest_atom_with_the_most_spin_Å": 4.75, "neighbours": "4 Si at 1.88 to 1.89 Å", "spin_on_each_atom": {"HSE06": -0.003, "DD-PBE0": -0.002, "r²SCAN": -0.003, "PBEsol": -0.001}, "spin_in_its_sphere_in_HSE06": {"p": -0.002}, "isotropic_a_MHz": {"DD-PBE0": -0.78, "r²SCAN": -1.14}, "core's_part_of_a_in_HSE06_MHz": 0.3, "axial_b_MHz": {"HSE06": -0.09, "DD-PBE0": -0.07, "r²SCAN": -0.13, "PBEsol": -0.08}, "principal_values_in_HSE06_MHz": [-1.09, -0.85, -0.78], "axis_of_b_in_HSE06": "0.36 0.66 0.66"}], "agreement_between_methods": {"about": "Each is against HSE06. The overlap is 1 − Σ|s − s′|/Σ(|s| + |s′|) over all atoms, and is 1 where their spins are the same. The counts and the mean are over the shells above that have a principal value of 5 MHz or more in HSE06, and the mean is of the changes' sizes, in the principal value whose axis lies nearest to that of HSE06's largest.", "DD-PBE0": {"overlap_of_the_atoms'_spins": 0.97, "shells_with_the_same_sign_of_a": "3 of 3", "same_strongest_shell": true, "mean_change_in_the_largest_principal_value_percent": 7}, "r²SCAN": {"overlap_of_the_atoms'_spins": 0.96, "shells_with_the_same_sign_of_a": "3 of 3", "same_strongest_shell": true, "mean_change_in_the_largest_principal_value_percent": 20}, "PBEsol": {"overlap_of_the_atoms'_spins": 0.69, "shells_with_the_same_sign_of_a": "3 of 3", "same_strongest_shell": true, "mean_change_in_the_largest_principal_value_percent": 31}}, "host_crystal": {"space_group": "F-43m", "primitive_cell_Å": ["2.1783 -2.1783 0.0000", "-2.1783 0.0000 -2.1783", "2.1783 2.1783 0.0000"], "supercell_matrix": [[-3, 0, 3], [-3, 0, -3], [-3, -6, -3]], "nearest_image_Å": 13.1}, "run_times": ["a rough start in PBEsol or PBEsol+U, an HSE06 relaxation, and the couplings in HSE06 and then in the three other methods, in VASP (216 atoms): 6,384 s on 16 vCPUs (AMD EPYC)."]}